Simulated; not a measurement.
{"title": "C₃H₈(g) → CH(CH₃)₂* + H*, at two neighbouring top atoms (bare Si and bare Si) on otherwise H-covered 4H-SiC(0001)", "sort": "dissociative adsorption", "process": "epitaxy on 4H-SiC from the vapour, or its doping, pretreatment or contamination", "equation": "C₃H₈(g) → CH(CH₃)₂* + H*", "surface": "H-covered 4H-SiC(0001): the face that ends in Si. Each dangling bond bears H, except at the reacting site. The site is two neighbouring top atoms (Si and Si), which are bare. What it costs to uncover a site isn't counted. In the equation, * marks a group on the surface.", "molecules": ["propane"], "series": [{"series": "dissociative adsorption, as the reaction changes (crystal: 4H-SiC; face: (0001); cover of the other sites: H; at two neighbouring top atoms (bare Si and bare Si))", "what_changes": "the reaction", "here": "C₃H₈(g) → CH(CH₃)₂* + H*"}, {"series": "dissociative adsorption, as the face changes (reaction: C₃H₈(g) → CH(CH₃)₂* + H*; crystal: 4H-SiC; cover of the other sites: H)", "what_changes": "the face", "here": "(0001), at two neighbouring top atoms (bare Si and bare Si)"}], "method": {"slab": "The slab has 8 atomic layers, and was built at the bulk's r²SCAN+rVV10 lattice constants. Its lowest two layers are held, as is the underside's ending of H. The top's reconstruction and cover were chosen, and weren't tested against others. For this record DFT relaxed all but the 36 held atoms of the slab's 118 (Si₄₈C₄₈H₂₂), in a periodic cell of 10.65 by 10.65 Å at 120° (0.98 nm²) that is 27.5 Å high.", "dft": "Plane-wave PAW DFT in our DFT code, with a cutoff of 510 eV (around which the plane waves fade out), a 2×2 mesh of k-points shifted from Γ by 0.5 and 0.5 of a step, Gaussian smearing of 0.02 eV and a dipole correction. Each gas is one molecule in a box, at the same cutoff. Structures were converged on r²SCAN+rVV10's own forces, to 0.03 eV/Å unless a doubt says otherwise, by our optimiser, in which a learned potential only chooses the next point. Each energy is then a single point with a search for lower electronic states, magnetic ones included. The values in HSE06-D3(BJ), rev-vdW-DF2 and RPBE are such single points on r²SCAN+rVV10's structures, and not those methods' own minima or saddles. RPBE has no dispersion term, so can put a state that dispersion binds, as it does a large adsorbed molecule, far too high. The values on a finer k-mesh are single points on the same structures. VASP 6.6.1 repeated r²SCAN+rVV10's single points, with its own PAW datasets and a cutoff of 600 eV.", "search": "Paths were searched with the potential PET-MAD (PET-MAD-S 1.6, learned from r²SCAN without spin), with D3(BJ) added. From 2 choices of reacting atoms it relaxed 100 poses with the bonds half made, tried to climb from 6 of them to saddles, and drove the bonds from 10 other starts, and found 15 paths, repeats included. 4 of the lowest paths were then tried in DFT. The record gives one that runs downhill from the gas if there is one, and otherwise the lowest, preferring those without side reactions. Each saddle has a negative curvature in DFT, and was followed down on both sides. A lower path, or another reaction altogether, may exist. Any barrier between the gas and the path's start wasn't searched for in DFT.", "zero_point_terms": "They are harmonic, from the vibrations of 17 atoms at and around the reacting bonds, with all the others held. Each is for r²SCAN+rVV10's own states, and needn't suit a method whose value is between others. None is given for a value whose free molecule isn't wholly among those atoms."}, "known_errors": ["This sort of step missed our check against measurements. Against 3 measured activation energies of hydrides' and HCl's sticking on Si(001) and Ge(001), with zero-point terms added and the lowest of our mechanisms for each, r²SCAN+rVV10 was off by 0.33 eV on average (98% of their mean size), and too low in each. On the same structures the error was 0.26 eV (77%) in HSE06-D3(BJ), 0.21 eV (62%) in rev-vdW-DF2, 0.19 eV (57%) in RPBE. An apparent activation energy of sticking is only a rough measure of the saddle's energy from the gas.", "In 94 random steps of this kind, a second search with two to four times the tries found a path more than 0.1 eV lower, or one with no barrier, in 6, where barriers averaged 1.0 eV. Six slower ones hadn't ended, and neither search can find a mechanism that wasn't among its routes.", "On our structures, mostly of non-metals, VASP's single points repeated 133 of r²SCAN+rVV10's barriers to 0.008 eV on average (1% of their mean size), and 159 reaction energies to 0.012 eV (1%). A finer k-mesh moved such values by under 0.01 eV on average (under 1%), and by 0.17 eV at most.", "Energies are electronic ones, extrapolated to no smearing, with no zero-point, thermal or entropy terms and no spin–orbit coupling. They hold for this slab and coverage, and the slab's size wasn't varied for this case."], "doubts": ["Some of these results are doubtful; see the notes after them."], "reacting_bonds": {"site_and_mechanism": "CH(CH₃)₂ goes to a surface Si atom and H to the other", "bonds_to_form": ["C119–Si1", "H128–Si5"], "bonds_to_break": ["C119–H128"]}, "outcome": "One saddle was found on the path.", "values": [{"quantity": "barrier", "definition": "The energy of the saddle less that of the path's start.", "eV": {"r²SCAN+rVV10": 0.65, "HSE06-D3(BJ)": 0.68, "rev-vdW-DF2": 0.62, "RPBE": 0.85, "r²SCAN+rVV10 on a finer k-mesh": 0.65, "r²SCAN+rVV10 in VASP": 0.65}, "agreement": "The slab's 3 methods with dispersion span 0.06 eV, or 9% of r²SCAN+rVV10's value.", "zero_point_term_to_add_eV": {"r²SCAN+rVV10": -0.2}}, {"quantity": "saddle's energy from the gas", "definition": "The energy of the saddle less that of the reactants apart. It's negative where the saddle lies below the gas's level.", "eV": {"r²SCAN+rVV10": 0.41, "HSE06-D3(BJ)": 0.36, "rev-vdW-DF2": 0.37, "RPBE": 0.98, "r²SCAN+rVV10 on a finer k-mesh": 0.41, "r²SCAN+rVV10 in VASP": 0.39}, "agreement": "The slab's 3 methods with dispersion agree on the sign, and span 0.05 eV, or 12% of r²SCAN+rVV10's value. RPBE, without dispersion, has the same sign as r²SCAN+rVV10."}, {"quantity": "reverse barrier", "definition": "The energy of the saddle less that of the path's end.", "eV": {"r²SCAN+rVV10": 2.77, "HSE06-D3(BJ)": 2.99, "rev-vdW-DF2": 2.74, "RPBE": 2.3, "r²SCAN+rVV10 on a finer k-mesh": 2.77, "r²SCAN+rVV10 in VASP": 2.77}, "agreement": "The slab's 3 methods with dispersion span 0.25 eV, or 9% of r²SCAN+rVV10's value.", "zero_point_term_to_add_eV": {"r²SCAN+rVV10": -0.13}}, {"quantity": "largest rise", "definition": "Each method's own largest rise from one state to a later one, between the reactants and the products, among the states that it calculated. In r²SCAN+rVV10 it's from the path's start to the saddle.", "eV": {"r²SCAN+rVV10": 0.65, "HSE06-D3(BJ)": 0.68, "rev-vdW-DF2": 0.62, "RPBE": 0.98, "r²SCAN+rVV10 on a finer k-mesh": 0.65, "r²SCAN+rVV10 in VASP": 0.65}, "agreement": "The slab's 3 methods with dispersion span 0.06 eV, or 9% of r²SCAN+rVV10's value.", "zero_point_term_to_add_eV": {"r²SCAN+rVV10": -0.2}}, {"quantity": "adsorption energy", "definition": "The energy of the path's start less that of the reactants apart. It's negative where the gas binds, before it reacts. Only places near the reacting sites were searched.", "eV": {"r²SCAN+rVV10": -0.24, "HSE06-D3(BJ)": -0.32, "rev-vdW-DF2": -0.25, "RPBE": 0.13, "r²SCAN+rVV10 on a finer k-mesh": -0.24, "r²SCAN+rVV10 in VASP": -0.25}, "agreement": "The slab's 3 methods with dispersion agree on the sign, and span 0.08 eV, or 33% of r²SCAN+rVV10's value. RPBE, without dispersion, has the opposite sign to r²SCAN+rVV10."}, {"quantity": "reaction energy", "definition": "The energy of the path's end less that of the reactants apart. It's negative where the step releases energy. The product is the minimum in which this path ends, and may not be the lowest.", "eV": {"r²SCAN+rVV10": -2.36, "HSE06-D3(BJ)": -2.64, "rev-vdW-DF2": -2.37, "RPBE": -1.32, "r²SCAN+rVV10 on a finer k-mesh": -2.36, "r²SCAN+rVV10 in VASP": -2.38}, "agreement": "The slab's 3 methods with dispersion agree on the sign, and span 0.28 eV, or 12% of r²SCAN+rVV10's value. RPBE, without dispersion, has the same sign as r²SCAN+rVV10."}], "rate_constants": {"about": "log₁₀ of rates in s⁻¹ over one saddle at one site, by harmonic transition-state theory. Each takes its method's energies, and r²SCAN+rVV10's quantum vibrations of the atoms that the zero-point terms cover, with those under 50 cm⁻¹ raised to that. The spread is that of the methods with dispersion. It isn't the whole error, since tunnelling, other paths, anharmonic motion and the other atoms' entropy are left out. None is given where a barrier is too low for the theory, or from a molecule that the method binds by under 3kT. They haven't been checked against measurements, and aren't rates of growth or etching.", "tables": [{"of": "Backwards from the path's end over the saddle.", "rates": [{"celsius": 1100, "log10_per_second": {"r²SCAN+rVV10": 3.9, "HSE06-D3(BJ)": 3.1, "rev-vdW-DF2": 4.0, "RPBE": 5.6}, "spread_in_decades": 0.9}, {"celsius": 1350, "log10_per_second": {"r²SCAN+rVV10": 5.5, "HSE06-D3(BJ)": 4.8, "rev-vdW-DF2": 5.5, "RPBE": 6.9}, "spread_in_decades": 0.7}, {"celsius": 1600, "log10_per_second": {"r²SCAN+rVV10": 6.6, "HSE06-D3(BJ)": 6.0, "rev-vdW-DF2": 6.7, "RPBE": 7.8}, "spread_in_decades": 0.7}]}]}, "notes": ["The first path began above the adsorbed complex, and had its top at +0.60 eV from the reactants apart in r²SCAN+rVV10. So the potential also drove the step's bonds from that complex, and DFT tried the lowest of those paths. This record gives the second path. The first's last energy is -2.36 eV."], "states": {"about": "All of these are r²SCAN+rVV10's, unless a key names another method. An atom's number is its place in the cell, and a bonded neighbour is any atom within about 1.3 times the sum of the covalent radii, which at a saddle can be a mere contact. Energies count from the surface before the step, with any arriving gas far away. An imaginary wavenumber is from DFT's curvature along a direction that the optimiser's model gave, so its size is a lower limit. Stiff vibrations are the harmonic ones above 1300 cm⁻¹, of the atoms around the reacting bonds alone. Atoms' moments are Hirshfeld's. A slab's gap and edges are those of the whole thin slab at its k-points, surface states and underside included, so they aren't the material's own. Those points omit Γ, so they can overstate even the slab's gap, and serve only to compare states. Where a molecule has no bound empty level, its LUMO is a state of its box. The dipole is the whole cell's, and is positive where its positive end is on top.", "in_order": [{"state": "the surface before the step", "is": "a minimum", "bonded_neighbours_Å": {"Si1": "C23 1.88, C15 1.88, C13 1.88", "Si5": "C19 1.88, C15 1.88, C18 1.88"}, "bader_charges_e": {"Si1": 2.16, "Si5": 2.16}, "moments_muB": {"cell": -2.0, "Si1": -0.61, "Si5": -0.61, "C15": -0.11}, "gap_eV": {"r²SCAN+rVV10": 1.67, "HSE06-D3(BJ)": 2.09}, "band_edges_from_the_vacuum_eV": {"r²SCAN+rVV10": {"highest_filled": -5.28, "lowest_empty": -3.61}, "HSE06-D3(BJ)": {"highest_filled": -5.52, "lowest_empty": -3.43}}, "dipole_e_Å": -1.01}, {"state": "the arriving gas", "is": "a molecule of C₃H₈", "lengths_Å": {"C119–H128": 1.09}, "stiff_vibrations_per_cm": [1319, 1359, 1495, 3012, 3046], "bonded_neighbours_Å": {"C119": "H128 1.09, H129 1.09, C124 1.52, C120 1.52", "H128": "C119 1.09"}, "bader_charges_e": {"C119": 0.09, "H128": -0.03}, "homo_lumo_gap_eV": {"r²SCAN+rVV10": 7.92, "HSE06-D3(BJ)": 8.3}}, {"state": "the path's start", "is": "a minimum", "energy_eV": -0.24, "lengths_Å": {"C119–Si1": 4.22, "H128–Si5": 3.36, "C119–H128": 1.1}, "stiff_vibrations_per_cm": [1312, 1354, 1480, 2966, 3032], "bonded_neighbours_Å": {"Si1": "C23 1.88, C15 1.88, C13 1.88", "Si5": "C19 1.88, C15 1.88, C18 1.88", "C119": "H129 1.09, H128 1.10, C120 1.52, C124 1.52", "H128": "C119 1.10"}, "bader_charges_e": {"Si1": 2.17, "Si5": 2.17, "C119": 0.08, "H128": -0.04, "sum over the atoms from the gas": -0.03}, "moments_muB": {"cell": -2.0, "Si1": -0.58, "Si5": -0.57}, "gap_eV": {"r²SCAN+rVV10": 1.58, "HSE06-D3(BJ)": 2.02}, "dipole_e_Å": -0.98}, {"state": "the saddle", "is": "a saddle", "energy_eV": 0.41, "lengths_Å": {"C119–Si1": 4.19, "H128–Si5": 1.65, "C119–H128": 1.57}, "angles_deg": {"H128–C119–Si1": 51, "C119–H128–Si5": 172}, "imaginary_wavenumber_per_cm": 998, "stiff_vibrations_per_cm": [1365, 3095], "bonded_neighbours_Å": {"Si1": "C15 1.88, C23 1.88, C13 1.88", "Si5": "H128 1.65, C19 1.89, C15 1.89, C18 1.89", "C119": "H129 1.09, C120 1.49, C124 1.49", "H128": "Si5 1.65"}, "bader_charges_e": {"Si1": 2.16, "Si5": 2.61, "C119": -0.03, "H128": -0.43, "sum over the atoms from the gas": -0.41}, "moments_muB": {"cell": 0.0, "Si1": 0.56, "C119": -0.43, "Si5": -0.17}, "gap_eV": {"r²SCAN+rVV10": 0.91, "HSE06-D3(BJ)": 1.39}, "dipole_e_Å": -0.79}, {"state": "the path's end", "is": "a minimum", "energy_eV": -2.36, "lengths_Å": {"C119–Si1": 1.94, "H128–Si5": 1.49, "C119–H128": 3.35}, "stiff_vibrations_per_cm": [2165, 2984], "bonded_neighbours_Å": {"Si1": "C15 1.90, C13 1.91, C23 1.91, C119 1.94", "Si5": "H128 1.49, C19 1.88, C15 1.88, C18 1.88", "C119": "H129 1.10, C120 1.54, C124 1.54, Si1 1.94", "H128": "Si5 1.49"}, "bader_charges_e": {"Si1": 2.83, "Si5": 2.86, "C119": -0.68, "H128": -0.69, "sum over the atoms from the gas": -1.37}, "gap_eV": {"r²SCAN+rVV10": 3.15, "HSE06-D3(BJ)": 3.75}, "dipole_e_Å": -0.83}]}, "structures": {"about": "Positions in Å of the reacting groups and the atoms that hold them, with the vacuum along +z. The slab is periodic in its plane, so two bonded atoms may be printed a cell apart. The minima and saddles are r²SCAN+rVV10's.", "the path's start": "Si1 1.78 -0.01 15.22; Si5 1.77 3.08 15.23; C13 3.56 0.00 14.63; C15 0.88 1.54 14.63; C18 3.56 3.07 14.63; C19 0.88 4.62 14.62; C23 0.88 -1.55 14.62; C119 1.96 1.72 19.07; C120 3.09 2.73 19.25; H121 2.98 3.56 18.54; H122 4.07 2.28 19.11; H123 3.06 3.16 20.26; C124 0.59 2.33 19.30; H125 0.51 2.74 20.31; H126 -0.21 1.60 19.18; H127 0.41 3.15 18.60; H128 2.01 1.30 18.06; H129 2.11 0.88 19.75", "the saddle": "Si1 1.77 0.00 15.22; Si5 1.77 3.08 15.27; C13 3.56 0.00 14.62; C15 0.89 1.54 14.63; C18 3.55 3.07 14.64; C19 0.88 4.62 14.63; C23 0.88 -1.55 14.62; C119 1.81 2.66 18.46; C120 3.06 3.30 18.95; H121 3.06 4.38 18.75; H122 3.96 2.88 18.49; H123 3.16 3.17 20.03; C124 0.52 3.24 18.96; H125 0.43 3.08 20.04; H126 -0.35 2.80 18.48; H127 0.49 4.33 18.80; H128 1.78 2.98 16.92; H129 1.83 1.58 18.38", "the path's end": "Si1 1.78 0.01 15.39; Si5 1.78 3.08 15.25; C13 3.55 0.01 14.69; C15 0.89 1.53 14.68; C18 3.55 3.08 14.61; C19 0.89 4.61 14.62; C23 0.90 -1.53 14.67; C119 1.79 -0.17 17.33; C120 3.01 0.32 18.13; H121 3.03 1.41 18.19; H122 3.96 -0.02 17.74; H123 2.91 -0.06 19.15; C124 0.57 0.32 18.12; H125 0.68 -0.01 19.16; H126 -0.38 -0.05 17.76; H127 0.53 1.41 18.13; H128 1.81 3.12 16.74; H129 1.79 -1.27 17.42"}, "notes_on_the_results": {"doubts": ["The total spin changes between the path's start and the saddle. The crossing between the spin states wasn't calculated, and may lie higher or slow the step.", "The program warned of the electronic state or energy of the surface before the step (changed order).", "The single point of the path's start has a force of 0.09 eV/Å, where the run that made its structure had 0.01.", "The program warned of the electronic state or energy of the saddle (cancelled moments)."]}, "run_times": ["relaxations with the learned potential PET-MAD and D3(BJ) (118 atoms): 30 s on 8 vCPUs (Intel Xeon).", "r²SCAN+rVV10 relaxation in our DFT code, with the learned potential PET-MAD choosing the steps, 7 runs (118 to 129 atoms): 122 to 403 s each on 16 vCPUs (AMD EPYC, Intel Xeon).", "r²SCAN+rVV10 single point in our DFT code, with a search for lower electronic states, 14 runs (118 to 129 atoms): 99 to 552 s each on 16 vCPUs (AMD EPYC, Intel Xeon, Intel Xeon 6975P-C, Intel Xeon Platinum 8488C).", "search for the step's paths with the learned potential PET-MAD and D3(BJ) (129 atoms): 2,321 s on 16 vCPUs (Intel Xeon).", "r²SCAN+rVV10 relaxation of a molecule in our DFT code, with the learned potential PET-MAD choosing the steps (11 atoms): 15 s on 8 vCPUs (AMD EPYC).", "r²SCAN+rVV10 single point of a molecule in our DFT code, with a search for lower electronic states, 2 runs (11 atoms): 20 to 30 s each on 8 vCPUs (AMD EPYC).", "r²SCAN+rVV10 search for saddles and their ends in our DFT code, with the learned potential PET-MAD choosing the steps, 2 runs (129 atoms): 1,086 to 1,472 s each on 16 vCPUs (AMD EPYC, Intel Xeon).", "rev-vdW-DF2 single point of a molecule in our DFT code, with a search for lower electronic states (11 atoms): 13 s on 8 vCPUs (AMD EPYC).", "RPBE single point of a molecule in our DFT code, with a search for lower electronic states (11 atoms): 7 s on 8 vCPUs (AMD EPYC).", "HSE06-D3(BJ) single point of a molecule in our DFT code, with a search for lower electronic states (11 atoms): 15 s on 8 vCPUs (AMD EPYC).", "ωB97M-V single point of a molecule in our DFT code, with a search for lower electronic states (11 atoms): 43 s on 8 vCPUs (AMD EPYC).", "rev-vdW-DF2 single point in our DFT code, with a search for lower electronic states (118 atoms): 90 s on 16 vCPUs (AMD EPYC).", "RPBE single point in our DFT code, with a search for lower electronic states (118 atoms): 86 s on 16 vCPUs (AMD EPYC).", "HSE06-D3(BJ) single point in our DFT code, with a search for lower electronic states (118 atoms): 232 s on 16 vCPUs (AMD EPYC).", "ωB97M-V single point in our DFT code, with a search for lower electronic states (118 atoms): 1,296 s on 16 vCPUs (AMD EPYC).", "rev-vdW-DF2 single points on 3 structures in our DFT code, with a search for lower electronic states, 2 runs (129 atoms): 259 to 305 s each on 16 vCPUs (AMD EPYC, Intel Xeon).", "RPBE single points on 3 structures in our DFT code, with a search for lower electronic states, 2 runs (129 atoms): 166 to 284 s each on 16 vCPUs (AMD EPYC).", "HSE06-D3(BJ) single points on 3 structures in our DFT code, with a search for lower electronic states (129 atoms): 1,045 s on 16 vCPUs (AMD EPYC).", "ωB97M-V single points on 3 structures in our DFT code, with a search for lower electronic states (129 atoms): 5,238 s on 16 vCPUs (AMD EPYC).", "r²SCAN+rVV10 single points on 3 structures in our DFT code, with a search for lower electronic states, 2 runs (129 atoms): 1,399 to 2,558 s each on 16 vCPUs (Intel Xeon).", "r²SCAN+rVV10 force constants by finite differences in our DFT code, 7 runs (118 to 129 atoms): 762 to 3,752 s each on 16 vCPUs (AMD EPYC, AMD EPYC 9755, Intel Xeon).", "r²SCAN+rVV10 force constants by finite differences in our DFT code (11 atoms): 82 s on 8 vCPUs (AMD EPYC).", "search for paths from the adsorbed complex with the learned potential PET-MAD and D3(BJ) (129 atoms): 2,087 s on 8 vCPUs (AMD EPYC).", "r²SCAN+rVV10 search for a saddle in our DFT code, with the learned potential PET-MAD choosing the steps, 2 runs (129 atoms): 198 to 439 s each on 16 vCPUs (AMD EPYC).", "HSE06-D3(BJ) single points on 3 structures in our DFT code, with a search for lower electronic states (129 atoms): 49 s on one H100."]}